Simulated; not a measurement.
{"formula": "VCr3As4", "space_group": "P2/m", "property": "Bader charges", "method": {"name": "r²SCAN, with Bader's analysis of the density", "program": "our DFT code", "known_error": "In our tests on over 100 crystals, our DFT code's and VASP's mean charges of an element differed by 0.01 e in the median, and by about 0.3 e at most, in perchlorates, where our DFT code's match a calculation with all the electrons."}, "notes": ["A Bader charge is not an oxidation state: in a salt it's usually smaller, and in an alloy it also counts how the atoms share the space.", "Our own script averages the atoms' charges, and gives any maximum of the density on a bond between two like atoms of a non-metal or metalloid to those atoms.", "Electrons between the atoms, as in an electride, count as an atom's unless the density has a maximum there.", "The remaining notes are on the crystal's structure and ground state.", "r²SCAN puts the magnetic metals Cr, Fe and Co too low in energy beside many of their compounds, so one that has been made can seem unstable, most of all where that element is among its competing phases.", "r²SCAN can give a metal moments that are too large, or that the real one lacks, and can choose the wrong order.", "r²SCAN's large moments on Cr made several metals' volumes over 5% too large in our tests."], "values": {"mean_charges_e": {"V": 1.13, "Cr": 0.97, "As": -1.01}, "mean_basin_volumes_Å3": {"V": 11.0, "Cr": 11.0, "As": 22.5}}, "structure": {"cell": {"a": 5.512, "b": 3.714, "c": 6.545, "beta": 90.02}, "sites": [["V", "1a", 0, 0, 0], ["Cr", "1d", 0.5, 0, 0], ["Cr", "1f", 0, 0.5, 0.5], ["Cr", "1h", 0.5, 0.5, 0.5], ["As", "2m", 0.2522, 0, 0.6671], ["As", "2n", 0.2566, 0.5, 0.1703]], "relaxed_in": "r²SCAN", "starting_structure": "a calculated one from the Materials Project"}, "ground_state": {"method": "r²SCAN", "program": "our DFT code", "energy_above_hull_meV_per_atom": 13, "magnetic_order": "ferrimagnetic"}, "notes_on_the_results": {"notes": ["The remaining notes are on the crystal's structure and ground state.", "The crystal's relaxation began in space group Pm with 8 atoms in the primitive cell, and ended within 0.03 Å of the higher symmetry of space group P2/m."]}, "run_times": {"this_property": ["Our DFT code, r²SCAN single point with Bader charges (8 atoms, 672 k-points, spin-polarised): 53 s on 16 vCPUs (AMD EPYC)."]}}